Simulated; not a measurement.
{"formula": "BaBi2O6", "space_group": "P-31m", "property": "electronic permittivity and Born charges", "method": {"name": "HSE06 perturbation theory, with the ions held, on the structure from r²SCAN", "program": "dft", "known_error": "In our tests of HSE06 on 19 crystals without moments, the electronic permittivity was typically 2% from the measured one, and at worst 35% too low."}, "notes": ["The indices and the reflectance, at normal incidence, hold well below the gap and above the vibrations, and the polarisability is by Clausius and Mossotti's relation. A single permittivity is a mean over directions, and the single index and the reflectance follow from the mean electronic permittivity. The principal indices are listed lowest first, and the birefringence is their spread.", "Tensors have x along a and y in the plane of a and b, and a Born tensor is that of the atom at its site's listed position, with a row for each direction of the field.", "The structure's stability wasn't tested in HSE06.", "The values leave out spin–orbit coupling.", "The remaining notes are on the crystal's structure and ground state.", "The gap in r²SCAN is typically 20 to 30% too narrow, by our tests."], "caution": "The crystal's structure or ground state is in some doubt; see the notes after the results.", "values": {"electronic_permittivity": 3.76, "refractive_index": 1.94, "principal_refractive_indices": [1.752, 2.028, 2.028], "birefringence": 0.275, "reflectance_below_the_gap": 0.102, "electronic_polarisability_Å3_per_formula_unit": 18.0, "electronic_permittivity_tensor": [[4.11, 0, 0], [0, 4.11, 0], [0, 0, 3.07]], "born_charges_e": [{"site": "Ba", "mean": 2.89, "tensor": [[2.58, 0, 0], [0, 2.58, 0], [0, 0, 3.53]]}, {"site": "Bi", "mean": 4.44, "tensor": [[5.38, 0, 0], [0, 5.38, 0], [0, 0, 2.55]]}, {"site": "O", "mean": -1.96, "tensor": [[-1.69, 0, -0.36], [0, -2.76, 0], [-0.49, 0, -1.44]]}]}, "structure": {"cell": {"a": 5.606, "c": 5.781}, "sites": [["Ba", "1a", 0, 0, 0], ["Bi", "2d", "1/3", "2/3", 0.5], ["O", "6k", 0.3804, 0, 0.295]], "relaxed_in": "r²SCAN", "starting_structure": "a calculated one, made by putting other elements into a structure from the Materials Project or the Crystallography Open Database and relaxing it with the learned potential PET-OMat"}, "ground_state": {"method": "r²SCAN", "program": "dft", "energy_above_hull_meV_per_atom": 0, "magnetic_order": "none"}, "notes_on_the_results": {"notes": ["The remaining notes are on the crystal's structure and ground state.", "Learned potentials relaxed some other structures of this formula and put them higher, and DFT didn't calculate them, so one may still be lower."]}, "run_times": {"this_property": ["HSE06 single point (9 atoms, 48 k-points): 10 s on 16 vCPUs (AMD EPYC).", "HSE06 DFPT permittivity and Born charges with their ground state (9 atoms, 48 k-points, 4×4×4 k-mesh for the field's response in a reduced basis, 18-point k-mesh for the exact exchange in that response): 11 min on 16 vCPUs (Intel Xeon).", "Together these used 2.9 vCPU-hours."]}}